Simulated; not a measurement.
{"formula": "CsPd2Bi2", "space_group": "C2/m", "property": "vacancy", "of": {"defect": "Cs vacancy", "charge": 0}, "method": {"name": "r²SCAN+rVV10 supercell, relaxed in a fixed cell", "program": "dft", "known_error": "In 25 pure metals the vacancy's energy was 0.3 eV from the measured one on average and up to 1.1 eV off; no alloy or metallic compound was checked, and of magnetic compounds only two oxides, whose O vacancies were 0.3 and 0.9 eV too high."}, "notes": ["It is in a supercell of 60 atoms that repeats every 13.1 Å.", "In the compound the chemical potential of Cs is at most its element's, and wherever it is lower, the vacancy costs less by as much.", "The values leave out spin–orbit coupling."], "structure": {"cell": {"a": 6.389, "b": 7.339, "c": 6.997, "beta": 111.22}, "sites": [["Cs", "2a", 0, 0, 0], ["Pd", "4h", 0, 0.1979, 0.5], ["Bi", "4i", 0.3783, 0, 0.6692]], "relaxed_in": "r²SCAN+rVV10", "starting_structure": "a calculated one from the Alexandria database"}, "values": {"formation_energy_with_its_atom_put_in_its_element_eV": 2.18, "the_same_with_no_atom_moved_eV": 2.32, "element_as": "bcc Cs (space group Im-3m)", "change_of_net_moment_muB": 0.0}, "ground_state": {"method": "r²SCAN+rVV10", "program": "dft", "energy_above_hull_meV_per_atom": 18, "magnetic_order": "none"}, "notes_on_the_results": {"notes": ["Relaxing moves the nearest atoms: 8 Pd by 0.07 Å inwards on average; 10 Bi by between 0.29 Å inwards and 0.06 Å outwards.", "A learned potential (PET-OMat) gave DFT its first guess, and found no other low minimum by pushing the atoms around this vacancy."]}, "run_times": {"this_property": ["The learned potential PET-OMat, relaxations of a supercell with a vacancy (59 atoms, 1 defect position): 48 s on 16 vCPUs (AMD EPYC).", "r²SCAN+rVV10 relaxation in a fixed cell, 2 runs (2×2×2 k-mesh): 61 s (59 atoms, 7 steps) and 1.9 min (60 atoms, 8 steps) on 16 vCPUs (Intel Xeon).", "r²SCAN+rVV10 single point, 5 runs: from 10 s (5 atoms, 960 k-points) to 3.6 min (59 atoms, 80 k-points) on 16 vCPUs, summing to 5.0 min.", "r²SCAN+rVV10 single point (5 atoms, 96 k-points): 15 s on 4 vCPUs (Intel Xeon).", "Together these used 2.3 vCPU-hours.", "Its runs, timed or not, include those on the perfect crystal, but not any shared ones behind its element's energy."]}}